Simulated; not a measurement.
{"formula": "GdFe(CN)6·4H2O", "space_group": "Cmcm", "property": "refractive index and optical absorption", "method": {"name": "r²SCAN+rVV10 by independent particles, moved to HSE06's gap, without excitons, local fields, phonons or spin–orbit coupling", "program": "dft", "known_error": "We have no test on magnets, and in our tests on 54 other crystals with direct gaps over 1.2 eV, it missed the refractive index measured below the gap by 3% on average."}, "notes": ["The onsets share the error of HSE06's gap. In our tests on 44 magnetic insulators of 3d metals, HSE06 missed the measured gap, mostly an edge of absorption, by 0.7 eV on average, and was usually too wide.", "Coordinates of k are in the reciprocal axes of the conventional cell.", "The remaining notes are on the crystal's structure and ground state.", "Without a U, the gap in r²SCAN+rVV10 of a compound with moments on an open d shell can be several times too narrow.", "r²SCAN+rVV10 can choose the wrong magnetic order, or give one to a crystal that really has none."], "caution": "Some of these results are doubtful; see the notes after them.", "values": {"refractive_index_at_long_wavelengths": 1.66, "electronic_permittivity": 2.76, "refractive_index_at_589_nm": 1.69, "refractive_index_at_589_nm_by_polarisation": {"along a": 1.7, "along b": 1.68, "along c": 1.68}, "birefringence_at_long_wavelengths": 0.018, "birefringence_at_589_nm": 0.023, "abbe_number": 30, "onset_of_direct_absorption_at_1_per_μm_eV": 3.04, "onset_above_band_gap_eV": 0.26, "onset_of_direct_absorption_at_10_per_μm_eV": 4.54, "direct_absorption_at_589_nm_per_μm": 0, "efficiency_of_an_ideal_solar_cell_0.5_μm_thick_by_direct_absorption_percent": 1.9}, "structure": {"cell": {"a": 7.389, "b": 12.643, "c": 13.378}, "sites": [["Gd", "4c", 0, 0.3209, 0.25], ["Fe", "4a", 0, 0, 0], ["C", "8f", 0, 0.1386, 0.0538], ["C", "16h", 0.1853, 0.0456, 0.5887], ["O", "8f", 0, 0.3471, 0.6028], ["O", "8g", 0.245, 0.7081, 0.25], ["N", "8f", 0, 0.2232, 0.088], ["N", "16h", 0.1995, 0.4253, 0.1409], ["H", "8f", 0, 0.3159, 0.5362], ["H", "8f", 0, 0.423, 0.5938], ["H", "16h", 0.1719, 0.3091, 0.6912]], "relaxed_in": "r²SCAN+rVV10", "starting_structure": "a measured one from the Crystallography Open Database"}, "ground_state": {"method": "r²SCAN+rVV10", "program": "dft", "energy_above_hull_meV_per_atom": 260, "magnetic_order": "ferrimagnetic", "kind_of_order_is_decided_in_this_method": false}, "notes_on_the_results": {"notes": ["Every transition is moved up by 2.11 eV, which makes the least direct gap 2.85 eV, as in HSE06. The band gap in HSE06 is 2.78 eV, and without phonons nothing is absorbed between the two.", "The transition across r²SCAN+rVV10's least direct gap, at the zone-boundary point k = (0, 1, 0), is forbidden or nearly so: its Kane energy 2|p|²/m is under 0.01 eV. No transition at that point up to 3.0 eV higher has a mean Kane energy of 1 eV.", "The polarisations' onsets lie close together: their spread, from where one reaches 1 per μm to where all do, is 0.04 eV.", "Up to 10 eV, the mean ε₂, smoothed, has peaks of 0.21 at 3.1 eV, 0.68 at 4.7 eV, 0.88 at 5.4 eV and 0.82 at 7.0 eV.", "Sunlight (AM1.5G) offers 3.2 mA/cm² above the band gap of 2.78 eV, of which a film 500 nm thick on a mirror, with no reflection at its front, absorbs 0.9 by direct transitions. With only the radiative loss of a perfect absorber with that gap, a film's efficiency would be 1.9%. That is as uncertain as the absorption near the edge.", "The shift exceeds the gap that it corrects, so the strength of the absorption near the edge is uncertain. Where that absorption is strong, the index is uncertain too, even at long wavelengths. In a magnet one shift for all transitions is crude, and those within an ion's own shell, which colour many such crystals, are missing. r²SCAN+rVV10 misplaces the f levels of Gd, so the transitions from or to them are unreliable.", "The remaining notes are on the crystal's structure and ground state.", "The magnetic order is undecided, since the lowest states are too close to rank with confidence.", "The gap depends on the order: in r²SCAN+rVV10 and on the same k-points, another state, with opposed spins and no net moment, has a gap that is 0.11 eV wider."]}, "run_times": {"this_property": ["HSE06 single point with band energies (52 atoms, 18 k-points, bands at 4 k-points, spin-polarised): 84 s on 32 vCPUs (AMD EPYC).", "r²SCAN+rVV10 single point with independent-particle optics, 2 runs (52 atoms, 64 k-points, spin-polarised): 4.3 min (1 k-point for the optics, 99 empty bands) and 28 min (175 empty bands) on 16 vCPUs (AMD EPYC).", "Together these used 9.2 vCPU-hours."]}}